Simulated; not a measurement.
{"formula": "BaBON", "space_group": "P2_1/c", "property": "relaxed structure and formation energy", "method": {"name": "r²SCAN", "program": "dft", "known_error": "On compounds other than oxides and halides in our tests, it missed measured formation enthalpies by 0.06 eV per atom and volumes by 1.6% on average. Its competing phases and elements may have used any of our builds. Put on one zero, their energies agreed within 0.13 meV per atom in nine of ten, but about one magnetic run in fifty ended in another state."}, "notes": ["A learned potential took the relaxation's first steps, and DFT finished it. No distortion of lower symmetry was looked for, except any that an order of spins or orbitals brings, so the crystal may be unstable against one.", "The hull is built from a list of measured and predicted phases of these elements, in the same method. Most of those were relaxed by a learned potential and then loosely by DFT, which in a few left the potential's cell as it was.", "A label such as Ba1 counts that element's sites, in the structure's order.", "The formation energy is relative to bcc Ba, α-rhombohedral B, O₂ molecules and N₂ molecules.", "Our list of phases has no other structure of this formula, so none was compared.", "The gap in r²SCAN is typically 20 to 30% too narrow, by our tests."], "values": {"formation_energy_eV_per_atom": -2.121, "energy_above_hull_meV_per_atom": 0, "cohesive_energy_eV_per_atom": 6.09, "band_gap_eV": 3.2, "gap_is_direct": true, "least_direct_gap_eV": 3.2, "density_g_per_cm3": 4.96, "volume_Å3_per_atom": 14.92, "magnetic_order": "none", "dimensions_of_bonding": 3, "is_polar": false, "nearest_neighbours_Å": {"B–O": 1.4, "B–N": 1.46, "Ba–O": 2.6, "Ba–N": 2.67}, "neighbours": {"Ba1": "3 O (1 at 2.60, 1 at 2.71 and 1 at 2.75 Å) and 3 N (1 at 2.81, 1 at 2.85 and 1 at 2.89 Å) [2 more N at 3.17 to 3.26 Å]", "Ba2": "5 O at 2.70 to 2.86 Å and 3 N (1 at 2.85, 1 at 3.00 and 1 at 3.11 Å)", "Ba3": "4 N at 2.67 to 3.14 Å and 5 O at 2.75 to 3.14 Å", "B1, B2 and B3": "1 O at 1.40 to 1.42 Å and 2 N at 1.46 to 1.47 Å", "O1 and O2": "1 B at 1.40 to 1.41 Å and 4 Ba (3 at 2.60 to 2.79 and 1 at 3.10 to 3.14 Å)", "O3": "1 B at 1.42 Å and 5 Ba at 2.75 to 2.86 Å", "N1 and N2": "2 B at 1.46 to 1.47 Å (113 to 114° apart) and 4 Ba at 2.67 to 3.17 Å", "N3": "2 B at 1.46 Å (115° apart) and 3 Ba (2 at 2.85 and 1 at 3.14 Å)"}, "shortest_distances_of_other_pairs_Å": {"Ba–B": 3.08, "Ba–Ba": 3.78}, "lowest_mixture_of_other_formulas": [{"formula": "Ba3(BO3)2", "space_group": "C2/c", "share_of_atoms": 0.458, "formation_energy_eV_per_atom": -3.026, "structure_is_from": "our own calculations"}, {"formula": "Ba3B2N4", "space_group": "P2_12_12_1", "share_of_atoms": 0.375, "formation_energy_eV_per_atom": -1.225, "structure_is_from": "the Materials Project"}, {"formula": "BN", "space_group": "P6_3/mmc", "share_of_atoms": 0.167, "formation_energy_eV_per_atom": -1.379, "structure_is_from": "the Materials Project"}], "energy_above_that_mixture_meV_per_atom": -45}, "structure": {"cell": {"a": 6.846, "b": 8.213, "c": 14.41, "beta": 117.88}, "sites": [["Ba", "4e", 0.1985, 0.1243, 0.3181], ["Ba", "4e", 0.2596, 0.1343, 0.6051], ["Ba", "4e", 0.2633, 0.6112, 0.6091], ["B", "4e", 0.1783, 0.0238, 0.8866], ["B", "4e", 0.1867, 0.7264, 0.893], ["B", "4e", 0.3392, 0.6279, 0.2927], ["O", "4e", 0.1733, 0.1597, 0.9441], ["O", "4e", 0.1896, 0.5948, 0.9565], ["O", "4e", 0.4747, 0.6291, 0.2422], ["N", "4e", 0.0756, 0.6252, 0.4001], ["N", "4e", 0.2766, 0.0305, 0.816], ["N", "4e", 0.288, 0.7156, 0.8238]], "relaxed_in": "r²SCAN", "before_relaxation": {"source": "a guess, made by putting other elements into another crystal's structure, and relaxing or resizing it with learned potentials", "space_group": "P2_1/c", "cell": {"a": 6.816, "b": 8.248, "c": 14.394, "beta": 117.71}, "sites": [["Ba", "4e", 0.1959, 0.1275, 0.3172], ["Ba", "4e", 0.259, 0.1339, 0.6038], ["Ba", "4e", 0.2644, 0.6102, 0.6085], ["B", "4e", 0.18, 0.02, 0.8862], ["B", "4e", 0.1887, 0.7236, 0.8917], ["B", "4e", 0.3405, 0.6294, 0.2911], ["O", "4e", 0.1773, 0.1545, 0.9446], ["O", "4e", 0.1927, 0.5921, 0.9548], ["O", "4e", 0.4771, 0.6289, 0.241], ["N", "4e", 0.078, 0.629, 0.3996], ["N", "4e", 0.2755, 0.0277, 0.8142], ["N", "4e", 0.2882, 0.714, 0.8212]]}}, "notes_on_the_results": {"notes": ["Its formula gives only the ratio of its atoms. Judged by their distances, some form B3N3O3 groups.", "Through its 3 O and 3 N, Ba1 shares faces with 2 Ba, edges with 3 Ba and 2 B, and corners with 5 Ba (Ba–O/N–Ba 104 to 169°) and 5 B. Through its 5 O and 3 N, Ba2 shares faces with 4 Ba, edges with 4 Ba and 3 B, and corners with 3 Ba and 5 B. Through its 5 O and 4 N, Ba3 shares faces with 5 Ba, edges with 2 Ba and 5 B, and corners with 6 Ba and 3 B. Through their 1 O and 2 N, B1 and B2 each share edges with 3 Ba, and corners with 5 Ba and 2 B (B–N–B 113 to 115°). Through its 1 O and 2 N, B3 shares edges with 4 Ba, and corners with 3 Ba and 2 B (B–N–B 114 to 115°).", "The relaxed crystal is itself among the listed phases, one built by analogy with a form of SrBON.", "No moments survive from a start with parallel spins.", "The band gap is direct, at Γ."]}, "run_times": {"relaxation_and_ground_state": ["The learned potential PET-MAD, first guess at the structure, which DFT may not use (48 atoms): 20 s on 4 vCPUs (Intel Xeon).", "r²SCAN single point, 2 runs (48 atoms): 17 s (18 k-points, spin-polarised) and 17 s (75 k-points) on 16 vCPUs (AMD EPYC).", "r²SCAN relaxation (48 atoms, 18 k-points, 5 steps): 18 s on 16 vCPUs (AMD EPYC).", "r²SCAN single point with band energies, 2 runs (48 atoms, 18 k-points): 10 s (bands at 5 k-points) and 27 s (bands at 42 k-points) on 16 vCPUs (AMD EPYC).", "Together these used 25 vCPU-minutes."]}}